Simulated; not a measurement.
{"material": "amorphous Ge₃₁Te₃₆Se₃₃", "family": "selector and phase-change alloys", "design": {"base": "Ge", "second": "Se", "second_percent": 33, "third": "Te", "third_percent": 36, "fourth": null, "fourth_percent": 0}, "nominal_atomic_percent": {"Ge": 31.0, "Se": 33.0, "Te": 36.0}, "method": "A learned potential (a NEP) cooled 6 melts of about 100 atoms (starting temperature 1200 K) at 0.7 K/ps, under 0.3 GPa, and another, PET-MAD, annealed them. r²SCAN+rVV10 then relaxed each glass's atoms and volume at 0 K. The melts were cooled under a load, which was chosen to bring six trial glasses near their measured densities. So fast a quench leaves more disorder than a real glass has, and the composition may really crystallise or unmix. The cells were relaxed in r²SCAN+rVV10 at one k-point, without spin, first by VASP and then more tightly by our DFT code, which moved a cell's atoms by up to 0.86 Å. The density, the neighbours, the spectrum and HSE06's levels are our DFT code's, of the cells as it left them. The moduli, the formation energy and any dielectric constant are VASP's, of the cells as VASP had left them. A cell counts as relaxed if no force is over 0.15 eV/Å. A learned potential proposes how the ions follow a strain or a field, and directions in which it slides are pinned. That can leave one cell's modulus a fifth too high. The moduli are Voigt's averages, an upper bound. Neighbours are counted within 0.4 Å of the sum of their covalent radii but not across four-membered rings, and their means are over the atoms. The mean bond length averages each kind of bond's median. The formation energy is from the elements' crystals and molecules, whose runs had their own cutoff and k-meshes, with no correction. The electrons' responses are plain r²SCAN's. The spectrum is our DFT code's, of independent electrons on a 2×2×2 mesh, with the empty bands raised by HSE06's shift. Tauc's line is fitted where α is 100,000 to 400,000 per cm. The index is at 1550 nm, from that spectrum alone. The index leaves out the defects' absorption, below the Tauc gap or under 0.25 eV in r²SCAN. From that cut up to the foot of the range of Tauc's fit, or to 0.2 eV above the cut if that is higher, ε₂ is capped by a curve of Tauc's form, (1 − cut/E)², which is scaled to meet the spectrum there, so that ε₂ falls to zero with no step. That shape is a choice. The index's standard error holds the cut and the cap still. A nearly gapless cell's index can be a fifth from the others'. The gap between a cell's HSE06 levels is left out where its gap at Γ in r²SCAN+rVV10 is under 0.25 eV, as such a cell may have a lower state with spin. In plain r²SCAN the mean gap of the cells whose HSE06 gaps are given is 0.57 eV at Γ, but 0.39 eV on the spectrum's mesh, so a gap at Γ can overstate a cell's band gap.", "check_against_measurements": {"summary": "Against measurements on chalcogenide films and glasses, this method's mean error, and its root-mean-square error in a change, were: density 3% low and 4% (32 cases, and 1 with no value); Young's modulus 14% low and 20% (32 cases); index 7% high and 11% (18 cases); dielectric constant κ 4% high and 24% (8 cases, and 2 with no value); Tauc gap 22% low and 29% (27 cases). Over amorphous materials of all sorts, they were 1% high and 2% for 50 bond lengths, and 1% high and 13% for 53 coordination numbers. Between like materials the Tauc gap did no better than predicting no change. There were too few cases to judge dielectric constant κ. No formation energy or thermal conductivity was compared. The check didn't have the cap on the spectrum, or our DFT code's relaxation, spectra and levels, so the errors with those are untested.", "properties": {"density": {"bar": "met", "least_change_taken_as_resolved": "10%"}, "Young's modulus": {"bar": "missed, with an error in a change of 20%, against a bar of 13% and 44% for predicting no change", "least_change_taken_as_resolved": "22%"}, "refractive index": {"bar": "missed, with an error in a change of 11%, against a bar of 3.5% and 22% for predicting no change", "least_change_taken_as_resolved": "13%"}, "mean bond length": {"bar": "missed, with an error in a change of 2.7% among films, against a bar of 2% and 22% for predicting no change", "least_change_taken_as_resolved": "4%"}, "mean coordination number": {"bar": "missed, with an error in a change of 13% (15% among films), against a bar of 10% and 69% for predicting no change", "least_change_taken_as_resolved": "17%"}}, "failed": {"Tauc gap, between like materials": "an error in a change of 29%, against a bar of 9% and 24% for predicting no change"}}, "density_g_per_cm3": {"mean": 4.854, "standard_error": 0.013, "cells": 6}, "youngs_modulus_gpa": null, "refractive_index": {"mean": 3.275, "standard_error": 0.035, "cells": 6}, "static_dielectric_constant": {"mean": 17.262, "standard_error": 1.629, "cells": 3}, "tauc_gap_ev": {"mean": 0.874, "standard_error": 0.037, "cells": 6}, "mean_coordination": {"mean": 2.647, "standard_error": 0.008, "cells": 6}, "mean_bond_length_angstrom": {"mean": 2.522, "standard_error": 0.003, "cells": 6}, "formation_energy_ev_per_atom": {"mean": -0.068, "standard_error": 0.004, "cells": 6}, "reuss_lower_bound_on_youngs_modulus_gpa": null, "neighbours": {"Ge": {"Ge": {"number": 0.172, "median_distance_angstrom": 2.528}, "Se": {"number": 2.102, "median_distance_angstrom": 2.388}, "Te": {"number": 1.581, "median_distance_angstrom": 2.622}}, "Se": {"Ge": {"number": 1.975, "median_distance_angstrom": 2.388}, "Te": {"number": 0.081, "median_distance_angstrom": 2.617}}, "Te": {"Ge": {"number": 1.361, "median_distance_angstrom": 2.622}, "Se": {"number": 0.074, "median_distance_angstrom": 2.617}, "Te": {"number": 0.713, "median_distance_angstrom": 2.795}}}, "spectrum": {"note": "Near and below the gap it includes the defect states that so fast a quench leaves. There one cell's transition can dominate, and so coarse a mesh can exaggerate it. Points that those lowest transitions dominate are left out.", "photon_energy_ev": [0.9, 1.4, 1.9, 2.4, 2.9, 3.4, 3.9], "epsilon_2": [0.978, 3.296, 6.283, 8.235, 9.049, 8.735, 8.518]}, "each_cells_hse06_gap_between_levels_at_gamma_ev": [0.642, null, 0.812, 0.894, 0.899, 1.027], "hse06_shift_of_the_spectrum_ev": 0.387, "each_cells_refractive_index": [3.341, 3.319, 3.193, 3.386, 3.229, 3.175], "notes_on_the_results": {"why_null": "Values of youngs_modulus_gpa and reuss_lower_bound_on_youngs_modulus_gpa that aren't known to be sound are left out.", "remarks": ["Cell 2 gave no response to a field. As VASP had left it, its gap in r²SCAN is under 0.25 eV, which is too narrow for a finite field.", "HSE06's highest filled and lowest empty levels at Γ may be a defect's.", "HSE06's shift is how much further apart it puts the six levels on each side of the gap, on average, than r²SCAN does.", "Tauc's line is fitted to the cells' mean r²SCAN spectrum of independent electrons, raised by HSE06's shift, where α is 100,000 to 400,000 cm⁻¹.", "The cells that have a spectrum have a mean density of 4.854 g/cm³.", "The index depends on the place and the shape of its cut. With a linear ramp from 0.2 eV below the cut to 0.2 eV above it, in place of the cap, it would be 3.350."]}, "run_times": ["melt and quench on a learned NEP in LAMMPS, and an anneal on PET-MAD-S 1.6, 6 runs (100 atoms): 852 to 1,208 s each on 4 vCPUs (AMD EPYC).", "r²SCAN+rVV10 relaxation in our DFT code, 6 runs (100 atoms): 110 to 309 s each on 8 vCPUs (AMD EPYC).", "r²SCAN optical spectrum and HSE06 levels in our DFT code, 6 runs (100 atoms): 127 to 178 s each on 16 vCPUs (AMD EPYC)."]}